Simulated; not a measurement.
{"material": "amorphous Fe₄₆Ni₃₈Hf₁₆", "nominal_atomic_percent": {"Fe": 46.0, "Hf": 16.0, "Ni": 38.0}, "how_its_cells_were_made": "The learned potential PET-OMat-S 1.0 cooled 4 melts of about 100 atoms (starting temperature 1900 to 2000 K) at 15 to 16 K/ps, with its pressure corrected to DFT's, to 45% of their starting temperature, and then to 300 K in a few ps. VASP, in r²SCAN at one k-point, with collinear spin from a ferromagnetic start, then relaxed each glass's atoms and volume at 0 K. So fast a quench leaves more disorder than a real glass has, and the composition may really crystallise or unmix.", "cell": "Number 1 of 4. One cell's values scatter about the glass's.", "atoms_in_the_cell": {"Fe": 46, "Hf": 16, "Ni": 38}, "structure": {"method": "A learned potential's quench, relaxed in r²SCAN by VASP.", "cubic_cell_side_angstrom": 10.888, "positions_angstrom": {"Fe": [[2.55, 6.61, 10.33], [7.43, 5.06, 2.22], [2.69, 0.29, 2.95], [6.96, 0.65, 3.54], [10.77, 1.42, 8.75], [4.07, 6.77, 8.34], [2.24, 0.51, 5.57], [7.27, 3.63, 6.05], [7.3, 2.18, 1.38], [4.11, 1.42, 6.69], [2.52, 3.42, 6.07], [7.2, 8.62, 10.32], [2.4, 2.1, 8.32], [9.31, 8.66, 5.52], [4.45, 10.7, 4.73], [7.76, 6.52, 6.32], [4.39, 3.55, 8.19], [8.39, 4.85, 4.38], [9.23, 3.26, 2.54], [8.32, 7.17, 3.65], [4.13, 2.03, 4.05], [2.79, 2.57, 1.92], [6.91, 10.39, 1.51], [8.16, 4.1, 0.07], [0.59, 3.55, 7.65], [4.85, 3.6, 5.65], [6.57, 3.12, 3.62], [8.53, 6.1, 9.2], [5.9, 1.13, 10.57], [8.16, 1.91, 9.3], [7.81, 8.64, 7.63], [10.14, 6.43, 5.09], [7.39, 4.26, 8.38], [10.06, 5.77, 2.73], [6.47, 5.73, 10.81], [5.47, 7.53, 6.59], [5.12, 9.74, 0.05], [4.92, 1.18, 1.89], [6.24, 1.95, 7.85], [3.4, 5.99, 6.06], [9.53, 5.05, 7.08], [9.79, 2.29, 0.35], [10.72, 0.22, 10.85], [1.03, 5.69, 6.57], [10.06, 7.41, 7.45], [4.46, 0.26, 8.81]], "Hf": [[10.79, 3.8, 4.89], [5.72, 5.78, 4.34], [1.45, 3.34, 10.53], [8.36, 0.33, 6.51], [2.68, 0.36, 0.15], [1.83, 6.34, 3.68], [0.21, 5.92, 9.42], [10.8, 0.03, 4.04], [6.33, 7.76, 1.91], [6.58, 8.92, 4.83], [9.39, 8.91, 1.39], [3.03, 8.39, 1.59], [0.87, 8.86, 10.04], [0.22, 9.91, 7.08], [3.36, 9.08, 6.65], [5.01, 3.9, 1.53]], "Ni": [[6.46, 6.76, 8.69], [3.33, 4.3, 3.67], [4.22, 7.89, 4.18], [10.38, 4.71, 0.64], [1.79, 7.47, 7.98], [9.12, 0.79, 2.21], [9.37, 10.24, 8.89], [8.36, 0.18, 10.84], [4.19, 4.96, 10.21], [9.77, 3.72, 9.25], [6.21, 1.49, 5.5], [0.79, 3.86, 2.44], [8.67, 6.58, 0.73], [2.44, 4.93, 8.37], [10.8, 8.18, 3.47], [3.88, 2.47, 10.39], [0.6, 7.1, 1.13], [4.82, 7.37, 10.61], [9.46, 8.08, 9.8], [0.92, 9.78, 1.78], [4.87, 9.82, 2.64], [6.97, 10.64, 8.91], [1.03, 7.95, 5.71], [9.17, 2.7, 7.14], [8.71, 2.09, 4.64], [1.68, 2.24, 4.06], [3.28, 8.93, 9.57], [2.1, 10.71, 8.42], [5.8, 10.34, 6.83], [0.15, 1.52, 6.18], [2.13, 9.25, 4.09], [2.4, 5.14, 1.28], [0.7, 1.42, 1.86], [4.31, 6.26, 2.13], [5.41, 8.85, 8.62], [6.09, 3.35, 10.04], [5.67, 5.23, 7.04], [8.52, 9.71, 3.55]]}}, "density": {"method": "The volume that VASP's r²SCAN gave after the learned potential's quench.", "known_error": "Against 31 measured amorphous metals it was 3% high on average, and its root-mean-square error in a change was 9%.", "g_per_cm3": 9.85}}